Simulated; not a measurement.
{"formula": "TmTl", "space_group": "Pm-3m", "property": "optical response and colour of a metal", "method": {"name": "r²SCAN", "program": "our DFT code", "known_error": "In our tests on 21 metals, its reflectance near 633 nm missed the measured one by 4 percentage points in the median, but by 19 to 28 in copper, TiN and AuAl₂, and in an earlier test by 38 in VN."}, "notes": ["The spectrum is that of independent particles, without local fields or spin–orbit coupling. The free electrons' damping isn't calculated, but taken as 0.1 eV. The transitions between bands are smeared by 0.1 eV, and their lifetimes, which would smooth peaks and dips, are left out.", "A reflectance is a flat surface's at normal incidence, and the colour is that of its mirror reflection in daylight. They and ε are means over polarisations. The film is free-standing and has that mean ε, and the sunlight is AM1.5G. The sphere is far smaller than the wavelength, and a value for a range is a mean over photon energy. The dip is the lowest clear local minimum from 390 to 750 nm, and its place is only rough.", "The 4f electrons of Tm are held in the core, so every transition from or to them is missing.", "The lowest plasmon is taken as the first energy at which ε₁ rises through zero with an ε₂ under 2, or under 5 if that zero is sharp. The strongest peak of energy loss can lie far higher. Over 8 eV ε₁ often grazes zero, so the plasmon can be many eV wide, and another zero could have counted. Its energy hasn't been tested against measurement.", "The remaining notes are on the crystal's structure and ground state.", "A real form can lie above another if it is made at high pressure or temperature. DFT can also misrank two forms, as r²SCAN puts rutile above anatase, and hcp Co above bcc.", "Tm is calculated as trivalent, with its 4f electrons held in the core, so their moment and levels are left out. Its PAW file is pslibrary's, regenerated with an added f projector that was set by agreement with VASP.", "The ground state's values with spin–orbit coupling are our DFT code's without it, plus the changes that VASP finds in r²SCAN, since our DFT code can't add it with our PAW files that hold 4f electrons in the core."], "structure": {"cell": {"a": 3.728}, "sites": [["Tm", "1a", 0, 0, 0], ["Tl", "1b", 0.5, 0.5, 0.5]], "relaxed_in": "r²SCAN", "starting_structure": "a measured one from the Crystallography Open Database"}, "values": {"unscreened_plasma_energy_of_free_electrons_eV": 5.12, "lowest_plasmon_eV": 11.31, "interband_onset_eV": null, "reflectance_percent": {"450 nm": 67, "550 nm": 63, "633 nm": 61, "650 nm": 61}, "permittivity_at_633_nm": {"ε1": -5.1, "ε2": 25}, "dip_in_reflectance": {"wavelength_nm": 700, "reflectance_percent": 60}, "interband_ε2": {"0.5 eV": 17, "0.75 eV": 35, "1 eV": 47, "1.25 eV": 37, "1.5 eV": 28, "2 eV": 25, "3 eV": 9.5, "5 eV": 5.7}, "plasmonic_quality_−ε1/ε2_at_633_nm": 0.2, "colour_CIELAB": {"L*": 84, "a*": -1, "b*": -3, "C*": 3}, "sunlight_absorbed_by_an_opaque_piece_percent": 35, "daylight_through_a_10_nm_film_percent": 18, "absorption_of_a_small_sphere_in_water_um2_per_um3": {"400 to 700 nm": 15, "700 to 1350 nm": 4.4}, "mean_interband_ε2_from_800_to_2500_nm": 36}, "ground_state": {"method": "r²SCAN", "program": "our DFT code", "energy_above_hull_meV_per_atom": 23, "magnetic_order_without_4f_moments": "none"}, "notes_on_the_results": {"notes": ["The mean ε₁ first rises through zero at 0.76 eV, but with an ε₂ of 42 that is too damped to count as a plasmon. The lowest zero that is sharp, or has little loss, is the plasmon at 11.31 eV.", "Up to 8 eV, the mean ε₂ of the transitions between bands has local peaks of 47 at 1.0 eV and 8.3 at 5.4 eV. It is already over 1 at 0.3 eV, the lowest energy that is looked at, so no onset is given. A clear window, in which it stays under 1 just above the plasmon, is looked for only where the plasmon lies under 5 eV.", "Between 0.5 and 5 eV, a small sphere of it in water absorbs with its most prominent peak at 4.28 eV, where its cross-section for each volume is 80 μm² per μm³ and ε is −2.2 + 5.4i. The sphere's plasmon needs ε₁ near −3.5 and a small ε₂.", "The remaining notes are on the crystal's structure and ground state.", "The crystal lies 23 meV per atom above another structure of this formula, one built by analogy with a form of TmGa, in space group Cmcm."]}, "run_times": {"this_property": ["Our DFT code, r²SCAN single point with independent-particle optics (2 atoms, 1,024 k-points, 21 empty bands): 38 s on 4 vCPUs (Intel Xeon)."]}}